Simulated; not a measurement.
{"formula": "BaNbSbO6", "space_group": "P-31c", "property": "point defect", "of": {"defect": "W on Nb's site"}, "method": {"name": "r²SCAN supercell at one k-point, searched from several starting structures in PBEsol, relaxed in VASP, given its energies by single points in our DFT code, corrected for its size, and set against HSE06's band edges", "program": "VASP 6.6.1 for the supercells' structures, with our DFT code for their energies, our DFT code for the band edges and the permittivity, and pydefect 0.10.1 for the correction", "known_error": "Twenty donors' levels were 0.15 eV from measured ones on average, but the seven deeper than 0.1 eV were 0.4 off and the worst 1.4; formation energies were 0.5 eV off for Schottky and Frenkel pairs, nearly all in halides, and a like calculation of neutral oxygen vacancies was 0.8 eV off. All those tests but the oxygen vacancies' had VASP's energies for the supercells, and not our DFT code's. The cells weren't relaxed again in our DFT code, which would usually change the energies only slightly. A capture's relaxation and emission peak are more sensitive to that."}, "notes": ["Charges from +1 to −1 were calculated, in a supercell of 72 atoms whose images lie 10.7 Å apart. There, at one mean-value k-point, away from Γ, VASP relaxed ten defect structures with PBEsol, and then, with r²SCAN, the best at each charge that the defect held. A relaxation stops, often at its first step in the second functional, once it is predicted to gain under 4 meV more in the first or 8 meV in the second, and that gain is counted. One that runs out of steps may have up to 50 meV left. The size correction (after Kumagai and Oba) uses a static permittivity of 12.2 to 15.5 by axis.", "Where W has a partly filled d or f shell, its levels are less sure, since r²SCAN misplaces such a shell.", "Spin–orbit coupling is left out, though it is strong in the 5d shell of W, so any level or spin that involves that shell is less sure.", "The remaining notes are on the crystal's structure and ground state.", "In a wide-gap oxide of Ti, V, Nb, Ta, Mo or W, the gap in r²SCAN is typically 0 to 15% below the measured edge of absorption, by our tests."], "caution": "Some of these results are doubtful; see the notes after them.", "structure": {"cell": {"a": 5.368, "c": 11.401}, "sites": [["Ba", "2b", 0, 0, 0], ["Nb", "2c", "1/3", "2/3", 0.25], ["Sb", "2d", "2/3", "1/3", 0.25], ["O", "12i", 0.0012, 0.393, 0.6523]], "relaxed_in": "r²SCAN", "starting_structure": "a calculated one from the Alexandria database"}, "values": {"host_band_gap_eV": 4.21, "stable_charges": [1, 0, -1], "transition_levels": [{"charges": "+1/0", "above_valence_band_eV": 3.4, "below_conduction_band_eV": 0.81}, {"charges": "0/-1", "above_valence_band_eV": 3.9, "below_conduction_band_eV": 0.31}], "formation_energy_with_fermi_level_at_valence_band_top_eV": {"+1": -2.59, "0": 0.81, "-1": 4.71}, "formation_energy_with_fermi_level_in_mid_gap_eV": -0.48, "growth_for_these_energies": {"favours_the_defect": "most", "chemical_potentials_from_elements_at_0_K_eV": {"W": -4.25, "Nb": -5.83}, "in_equilibrium_with": ["the phases into which the crystal would decompose, in its place", "solid BaNb₂O₆ from the Materials Project", "solid BaSb₂O₆ from the Materials Project", "solid BaWO₄ from the Materials Project", "solid NbSbO₄ from the Materials Project"]}, "unpaired_electrons": {"+1": 0, "0": 1, "-1": 0}, "capture_of_a_carrier": {"charge_before": 0, "captures": "hole", "zero_phonon_line_eV": 3.4, "relaxation_energy_eV": 0.63, "mean_phonon_energy_meV": 70, "huang_rhys_factor": 9.1, "classical_barrier_to_nonradiative_capture_eV": 3.02, "emission_peak_if_radiative_eV": 2.77, "emission_width_at_300_K_eV": 0.53}}, "ground_state": {"method": "r²SCAN", "program": "our DFT code", "energy_above_hull_meV_per_atom": 47, "magnetic_order": "none"}, "notes_on_the_results": {"notes": ["Aligned by the mean electrostatic potential, HSE06's valence-band top lies 0.77 eV below r²SCAN's, and its conduction-band bottom 0.35 eV above r²SCAN's, whose gap is 3.08 eV with the supercell's settings. These values leave out spin–orbit coupling, which hardly changes the ground state's gap. Unless it is said below, a deep level stays put while those edges move, so its depth changes by that edge's shift.", "The formation energies and levels are from single points in our DFT code with r²SCAN, at the same k-point, on the structures that VASP relaxed: the perfect cell's and the defect's at charges of +1, 0 and −1. The elements' energies are our DFT code's too, as the chemical potentials are. The structures, the spins, the orbitals that decide which states count and the relaxation that follows a capture are VASP's. So are r²SCAN's own gap and band edges above, and the energy by which the perfect crystal traps a carrier, which therefore compares only roughly with the energies here.", "At a charge of +1, it has 6 O at 1.93 Å, where Nb had 6 O at 2.00 Å. At a charge of 0, with one unpaired electron and 63% of the atoms' spin on one W, it has 6 O at 1.95 Å, where Nb had 6 O at 2.00 Å. At a charge of −1, it has 6 O at 1.85 to 1.99 Å, where Nb had 6 O at 2.00 Å.", "These energies put the crystal 47 meV per atom above its competing phases of other formulas, so it is taken as level with them, which narrows the chemical potentials' range or fixes them.", "At a charge of 0 the defect can capture a hole from the valence-band top, which frees 3.40 eV. The atoms then move, by 2.0 amu^½ Å in mass-weighted distance, and give 0.63 eV to phonons, so the emission peaks at 2.77 eV. Of that relaxation, 0.37 eV is the correction for the cell's size, mostly for the ions' polarisation beyond it. The motion and its forces are only those within the cell. By the forces that set off that motion, the phonons' mean energy is 70 meV, and so the Huang–Rhys factor is 9.1. That makes the band 0.50 eV wide at half its height in the cold, and 0.53 eV at 300 K. The two states' parabolas cross 3.0 eV up, which is the classical barrier to capture without light. Any error in HSE06's gap passes into these energies. Stiff modes rule the phonons' mean energy, so the Huang–Rhys factor is a lower bound. This isn't the light of a transition within W's own d or f shells, which wasn't calculated. The hole is taken from its band's edge, though by this method it first traps itself in this crystal, by 0.80 eV, which would lower the zero-phonon line by as much. In our tests in GaN, this method's emission peaks were 0.15 to 0.9 eV too low.", "O₂ is taken as no richer than at 1000 K and 1 bar, and all else is at 0 K. With the Fermi level less than 2.59 eV above the valence-band top its energy is below zero, so it would form until it had pushed the Fermi level back.", "The level (0/−1) lies inside r²SCAN's own conduction band, and would leave the gap if it moved with that edge to HSE06's. Each charge's spin was chosen at a k-point that splits degenerate levels, and in PBEsol unless another came close there, so a higher one may be the true one. Only the nearest neighbours are listed, so longer bonds may be left out. In such a compound of Nb, HSE06's gap may be too wide as well as too narrow, and the levels' depths err with it. The edges' error also passes into the formation energies of charged states, and of those with a shallow or localised carrier."]}, "run_times": {"this_property": ["Our DFT code, r²SCAN single point (18 atoms, 48 k-points): 11 s on 4 vCPUs (AMD EPYC).", "Our DFT code, HSE06 single point (18 atoms, 32 k-points): 29 s on 16 vCPUs (AMD EPYC).", "Our DFT code, r²SCAN single point with band energies (18 atoms, 75 k-points, bands at 4 k-points): 9 s on 4 vCPUs (AMD EPYC).", "Our DFT code, r²SCAN DFPT Γ-point phonons, permittivity and Born charges with their ground state (18 atoms, 48 k-points, further k-points of its own for the field's response): 33 s on 16 vCPUs (AMD EPYC).", "pydefect, finite-size charge corrections, 11 runs: 2 s each on 4 vCPUs, summing to 22 s.", "Our DFT code, r²SCAN single point, 4 runs (72 atoms, 1 k-point): from 19 s (charged cell) to 48 s (spin-polarised) on 4 vCPUs (Intel Xeon), summing to 1.9 min.", "Its runs, timed or not, include those on the perfect crystal, and any on an element, but not those behind its hull of competing phases."]}}